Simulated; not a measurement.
{"step": "SiF2I* → SiFI* + F*", "face": "CoSi(100)", "about": "Part of a network of reactions for the thermal atomic layer deposition of CoSi on itself. The slab was cut from the crystal at rev-vdW-DF2's lattice (a = 4.419 Å), and is 7.5 Å thick, with its lowest 50% of atoms held and Co and Si outermost. In rev-vdW-DF2 it had the lowest surface energy, by only 1 to 3%, of 29 endings of 6 low-index faces that aren't polar, each in its smallest cell, at chemical potentials midway between those of the film's equilibria with its two neighbouring solids. In rev-vdW-DF2's tests of this slab with Cl, CO and an adatom, a finer k-mesh than the energies' moved an energy of adsorption by up to 0.008 eV (0.5%), a wider cell (where the site was the same) by 0.005 eV (0.3%), and more held layers by 0.01 eV (0.7%), where the percentages are of those energies' mean size. The clean slab has no moment in rev-vdW-DF2, but r²SCAN+rVV10 has a magnetic state that is 20 meV an atom lower, which isn't used.", "method": "Plane-wave PAW DFT in our DFT code. rev-vdW-DF2 made the structures and vibrations, from starts that learned potentials proposed, and r²SCAN+rVV10, optB88-vdW and RPBE are single points on those structures. optB88-vdW is close kin to rev-vdW-DF2, so their agreement shows little, and RPBE has no dispersion, so it binds large fragments too weakly. A star marks what is adsorbed. Each fragment is alone in its cell on a clean face, where a film that grows is crowded and rough. Energies are electronic, with no zero-point energy unless they say so. The slab is Co48Si48, with its lowest 48 atoms held, in a cell of 1.17 nm² by 25 Å, with a dipole correction. Its k-mesh is 2×2 shifted for structures and 3×3 for energies, which are extrapolated from a Gaussian smearing of 0.2 eV. Each energy had a search for lower electronic states. rev-vdW-DF2's also tested for a magnet, and the other methods have spin only where it found one. Wavenumbers are with the slab held still, so by the reduced mass the stretch of a bond to one of its atoms is too low, by up to about half where that atom is much the lighter. Reactants and products are each at their lowest found, and apart, from runs that aren't among those timed here. Atoms count as bonded within 1.22 times the sum of their covalent radii plus 0.1 Å, and hollows of different stacking aren't told apart.", "search": "The learned potential PET-MAD began 18 scans and 40 guesses with the bonds half made, and refined the lowest, which it also tried at 24 other places. Another learned potential climbed from 32 copies of the lowest tops. DFT tried 4 of the lowest paths, and a lower one may exist. Moves between sites and conformers are taken to be faster than the step. One calculator jumped between all these structures, which is the likely cause of any warning on its trajectory's energy.", "known_errors": ["Against 15 barriers of small molecules on Ru, Rh, Ir and NiAl, derived from measurements (three are those of functionals that match molecular beams, one of them RPBE), the mean absolute error was 0.41 eV (46% of the mean size) in rev-vdW-DF2, 0.50 (55%) in r²SCAN+rVV10, 0.35 (39%) in optB88-vdW and 0.16 (18%) in RPBE. On average rev-vdW-DF2 put the 7 from the gas 0.56 eV (77%) too low, the 5 splittings on the surface 0.29 eV (31%) too low and the 3 recombinations 0.28 eV (22%) too high. In rev-vdW-DF2, 29 differences between them of over 0.2 eV (0.87 on average) were 58% off, and 86% had the right sign. So rev-vdW-DF2 missed our pass mark (0.2 eV and 25%, with differences under 50% off and 85% right in sign). RPBE met it. Trends between faces are barely tested. No measured case had a halogen, a precursor or a large ligand, or was on Mo or a silicide.", "A random 162 steps were searched again on PET-MAD alone, about three times as hard and from another seed. In rev-vdW-DF2 its top was over 0.1 eV lower (about 14% of a typical barrier) in 24, and that much higher in 11. Only 10 of the lower ones were converged saddles that lead to the products, and those were at most 0.5 eV lower.", "As a test of the program alone, VASP made r²SCAN+rVV10 single points on the same structures for 1099 steps of smaller fragments without spin. Its barriers differed from our DFT code's by a mean 0.004 eV (0.6% of their mean size), and by at most 0.03."], "outcome": "In DFT a rough band between a minimum of the reactants and one of the products showed no saddle above both, so the top is the highest minimum on it.", "top_above_the_reactants_eV": {"rev-vdW-DF2": 0.58, "r²SCAN+rVV10": 0.61, "optB88-vdW": 0.61, "RPBE": 0.66, "range": "0.08 eV, 13% of their mean size (0.03 eV without RPBE)"}, "reaction_energy_eV": {"rev-vdW-DF2": 0.5, "r²SCAN+rVV10": 0.43, "optB88-vdW": 0.6, "RPBE": 0.55, "range": "0.17 eV, 33% of their mean size (0.17 eV without RPBE)", "signs": "agree"}, "rates": {"about": "By transition-state theory, at kT/h over the highest in free energy of the top and the two sides, with no tunnelling, diffusion or count of equivalent paths. Where two fragments meet, a constant is per site, and is to be multiplied by both coverages. The adsorbate's atoms vibrate harmonically on a rigid slab, with imaginary modes and those under 50 cm⁻¹ raised to that, which understates the entropy of what is loosely bound.", "°C": [200, 300, 400], "forward": {"rev-vdW-DF2_zero_point_change_to_the_top_eV": -0.02, "rev-vdW-DF2_prefactor_over_the_top_at_300_°C_per_s": "1.6e+13", "log10_rate_constant_per_s": {"rev-vdW-DF2": [7.1, 8.2, 9.1], "r²SCAN+rVV10": [6.9, 8.1, 8.9], "optB88-vdW": [6.8, 7.9, 8.8], "RPBE": [6.3, 7.6, 8.5], "range": [0.8, 0.6, 0.6], "range_without_RPBE": [0.3, 0.3, 0.3]}}, "backward": {"rev-vdW-DF2_zero_point_change_to_the_top_eV": 0.0, "rev-vdW-DF2_prefactor_over_the_top_at_300_°C_per_s": "1.7e+13", "log10_rate_constant_per_s": {"rev-vdW-DF2": [12.2, 12.5, 12.7], "r²SCAN+rVV10": [11.3, 11.7, 12.0], "optB88-vdW": [13.0, 13.1, 13.1], "RPBE": [11.9, 12.2, 12.5], "range": [1.7, 1.4, 1.1], "range_without_RPBE": [1.7, 1.4, 1.1]}}}, "in_rev-vdW-DF2": {"apart": {"SiF2I*": "Si to 1 Co; I to 1 Co", "F*": "F to 1 Si", "SiFI*": "Si to 2 Co and 2 Si; I to 1 Co and 1 Si"}, "along_the_path": {"before": {"eV_against_the_top_on_the_structures_mesh": -0.57, "parting_F1–Si2_Å": 1.62, "bonded": "Si to 1 Co; I to 1 Co"}, "top": {"eV_against_the_top_on_the_structures_mesh": 0.0, "parting_F1–Si2_Å": 2.88, "bonded": "F to 1 Si; Si to 1 Co and 1 Si; I to 1 Co"}, "after": {"eV_against_the_top_on_the_structures_mesh": 0.0, "parting_F1–Si2_Å": 2.88, "bonded": "F to 1 Si; Si to 1 Co and 1 Si; I to 1 Co"}}, "at_the_top": {"bonds_to_the_slab_Å": {"F1–Si(s)": [1.67], "Si2–Co(s)": [2.11], "Si2–Si(s)": [2.74], "I4–Co(s)": [2.62]}, "own_bonds_Å": {"Si2–F3": 1.61, "Si2–I4": 2.62}, "bader_charge_e": -0.64, "bader_charges_e": {"F1": -0.88, "Si2": 1.37, "F3": -0.85, "I4": -0.28}, "work_function_eV": {"clean": 4.79, "with_it": 5.01}, "d_band_centre_of_the_bonded_atoms_when_clean_eV": -1.05, "largest_move_of_a_slab_atom_Å": 0.14, "wavenumbers_cm-1": "30 47 69 100 126 146 154 171 201 345 543 844", "structure_Å": "F1 0.00 0.00 1.74; Si2 2.20 -1.85 1.92; F3 2.75 -1.61 3.41; I4 0.28 -3.54 2.49; Si(s) 0.44 -0.01 0.14; Si(s) 3.62 -3.19 0.00; Co(s) 2.57 -1.09 -0.01; Co(s) -0.49 -4.10 0.05"}}, "run_times": ["a search for a fragment's poses with the learned potential PET-MAD (100 atoms): 544 s on 16 vCPUs (AMD EPYC).", "a search for a step's saddles with the learned potential PET-MAD (100 atoms): 866 s on 16 vCPUs (AMD EPYC).", "rev-vdW-DF2 search for a saddle and its ends in our DFT code, with the learned potential PET-MAD choosing the steps, 2 runs (100 atoms): 2,534 to 3,224 s each on 16 vCPUs (Intel Xeon).", "rev-vdW-DF2 relaxation of a slab in our DFT code (96 atoms): 26 s on 16 vCPUs (AMD EPYC).", "rev-vdW-DF2 single point on a slab in our DFT code, with a search for lower electronic states, 3 runs (96 to 100 atoms): 18 to 666 s each on 16 vCPUs (AMD EPYC).", "r²SCAN+rVV10 single point on a slab in our DFT code, with a search for lower electronic states, 2 runs (96 to 100 atoms): 173 to 575 s each on 16 vCPUs (AMD EPYC).", "optB88-vdW single point on a slab in our DFT code, with a search for lower electronic states, 2 runs (96 to 100 atoms): 42 to 79 s each on 16 vCPUs (AMD EPYC, Intel Xeon).", "RPBE single point on a slab in our DFT code, with a search for lower electronic states, 2 runs (96 to 100 atoms): 36 to 126 s each on 16 vCPUs (AMD EPYC, Intel Xeon).", "searches for saddles and their ends with a learned potential, and not DFT (100 atoms): 28 s on one shared H100.", "rev-vdW-DF2 force constants of an adsorbate by finite differences in our DFT code (100 atoms): 706 s on 16 vCPUs (AMD EPYC)."]}